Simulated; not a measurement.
{"material": "amorphous SiO₂/largely crystalline HfO₂ with an oxide layer of 75% Lu and 25% Sr", "family": "dipole layers between amorphous silica and largely crystalline hafnia", "design": {"dopant": "Lu", "codopant": "Sr", "share": 25}, "added_cations_1e14_per_cm2": {"Lu": 5.44, "Sr": 1.81}, "method": "Learned potentials made this structure. NEP89 quenched the two films, and PET-MAD relaxed them, and then, with every mass set to 25 u, melted the middle of the stack at 5000 K, held it at 3200 K for 4.5 ps, cooled it to 1400 K in 9 ps and then to 100 K, and relaxed it. r²SCAN at 500 eV (PAW, Γ point, dipole correction) then relaxed it for up to 12 steps, towards 0.12 eV/Å. Atoms tagged 0 stayed where the potentials put them, and those tagged 2 moved as one body. The undoped stacks' and crystalline oxides' values were calculated beforehand in the DFT code, with the same PAW files. A threshold shift is the vacuum step of a blank, which is the same stack with a layer of HfO₂, less this stack's.", "check_against_measurements": "This method missed its check: for six elements, differences between mean shifts were 0.32 V off, where 0.25 was allowed and predicting no change gives 0.44. That supports a large change's direction, and not its size. The other quantities are unchecked. No measured shift was compared for Lu. Measured with Sr alone, in other stacks: the most negative of five caps of unknown dose (Kirsch et al., Applied Physics Letters, 2008), whose shifts were 0.25 to 0.6 V in size (Sivasubramani et al., VLSI Symposium 2007).", "limits": "There is no silicon channel, gate metal or fixed charge, and the layer was put at the interface by hand. The potentials have no explicit long-range electrostatics. PET-MAD's energies favour large dipoles more than r²SCAN's do, so it probably exaggerates differences between layers. The slab's free faces can set its gap. The melt's height is fixed by an assumed volume for each oxide, which the added thickness mostly repeats.", "note": "This is one small glass. Its step scatters from glass to glass by 0.6 to 1.2 V, depending on the layer, so only the mean of many is a prediction. A state's shares are as the DFT code divides it among the atoms, and another division would give other shares.", "zero_of_the_shifts": "The blank only adds HfO₂ to HfO₂, which should shift nothing, yet its vacuum step lies 0.26 ± 0.05 V from that of the stack with no layer, for an unknown cause. So the zero of these shifts is unsure by about that much, and those from the blank were mostly more negative than the measured ones.", "threshold_shift_of_all_cells_V": {"mean": -0.418, "standard_error": 0.079, "cells": 126, "mean_from_the_stack_with_no_layer": -0.154}, "r2SCAN": {"vacuum_step_hafnia_less_silica_eV": -1.397, "slab_gap_eV": 3.585, "highest_filled_state_shares": {"Si": 0.0, "O": 0.81, "Hf": 0.0, "Sr": 0.0, "Lu": 0.18}, "lowest_empty_state_shares": {"Si": 0.0, "O": 0.42, "Hf": 0.57, "Sr": 0.0, "Lu": 0.01}, "threshold_shift_V": 0.001, "largest_force_left_eV_per_angstrom": 0.072, "dopants": {"Lu": {"effective_coordination_number": 5.43, "oxygen_bond_angstrom": 2.213, "share_of_its_oxygens_on_Si": 0.36, "share_of_its_oxygens_on_Hf": 0.55}, "Sr": {"effective_coordination_number": 4.17, "oxygen_bond_angstrom": 2.491, "share_of_its_oxygens_on_Si": 0.5, "share_of_its_oxygens_on_Hf": 0.38}}, "Si_O_Si_bridges": 44, "oxygens_on_one_Si": 8, "O_O_bonds": 0}, "structure_from_the_learned_potentials": {"cell_angstrom": [10.5, 10.5, 29.0], "elements": "Si O O Si O O O O O O O O O O Si O O O O Si O Si O Si O O O Si O O Si O Si Si O O O O O Si O O Si Si Si Si Si O O O O O O Si Si O O O Si Si Si Si O O O O O O Si Si O O O O Hf O O Hf Hf O O Hf O O O O O Hf Hf O O Hf Hf O O Hf O O O O O Hf O O O Hf Hf Hf O O Hf O O O Hf O O O O O O O O Hf O Hf Hf Hf Hf O O O O O O O O Hf Hf Hf Hf O O O Sr Lu Lu Sr O O Lu Lu O O Lu O O Lu O O O O O", "tags": "1001111100110100100000001010110110011001000101000001100100111100111110012212212222211111122211212111212122211212122211221122112121112212122211111111111111111111111", "positions_angstrom": [[5.553, 5.602, 10.065], [6.033, 1.217, 6.451], [3.886, 8.082, 8.767], [5.419, 3.131, 11.84], [6.84, 10.397, 12.431], [10.465, 7.21, 11.675], [0.072, 0.729, 9.198], [6.088, 4.2, 10.832], [4.447, 2.524, 8.178], [1.002, 2.716, 5.414], [2.192, 3.469, 14.793], [8.252, 2.178, 11.842], [8.086, 0.843, 8.137], [1.635, 7.896, 9.978], [3.244, 1.565, 8.707], [6.092, 9.52, 7.983], [6.498, 6.753, 10.592], [9.304, 9.105, 8.186], [6.905, 5.936, 6.18], [1.547, 9.244, 6.018], [5.449, 5.414, 8.43], [9.769, 4.477, 8.647], [0.288, 3.91, 7.547], [2.596, 6.413, 6.141], [5.256, 9.033, 15.459], [10.462, 9.365, 5.739], [8.634, 10.307, 10.602], [6.982, 0.121, 7.153], [3.831, 5.765, 13.286], [3.784, 3.49, 12.029], [2.14, 1.703, 6.029], [9.62, 4.606, 11.881], [3.319, 5.089, 11.943], [4.805, 9.402, 8.954], [7.857, 9.764, 6.085], [9.093, 3.361, 9.612], [2.176, 8.248, 12.722], [8.753, 5.523, 7.957], [1.642, 5.239, 5.543], [9.413, 9.817, 14.617], [5.622, 3.816, 6.278], [9.032, 7.354, 6.122], [8.516, 5.862, 6.393], [8.265, 0.543, 12.028], [4.952, 2.414, 6.627], [0.984, 0.974, 10.53], [9.152, 8.893, 6.551], [4.192, 6.049, 6.122], [2.104, 0.169, 5.477], [2.278, 7.878, 5.436], [9.487, 4.816, 5.532], [2.469, 1.548, 10.153], [0.948, 10.019, 11.313], [5.515, 5.344, 6.794], [2.284, 7.912, 8.518], [5.167, 9.622, 10.536], [2.138, 6.531, 7.696], [2.01, 1.713, 7.665], [9.146, 10.493, 9.045], [1.222, 8.385, 11.46], [0.296, 5.629, 11.244], [9.426, 3.094, 11.188], [3.814, 0.082, 8.545], [1.738, 9.137, 7.622], [0.163, 5.405, 9.663], [0.262, 2.184, 11.354], [3.988, 5.694, 10.597], [5.44, 1.67, 11.11], [5.354, 0.176, 11.76], [0.465, 4.179, 5.957], [3.65, 2.209, 5.68], [4.295, 0.158, 12.961], [7.158, 10.081, 23.519], [1.91, 3.07, 23.537], [7.32, 8.325, 19.408], [1.911, 10.074, 23.524], [4.354, 6.566, 23.586], [2.04, 8.268, 19.452], [5.783, 3.07, 22.045], [9.598, 3.073, 23.583], [7.158, 3.077, 23.513], [0.538, 10.075, 22.053], [9.6, 6.577, 23.576], [4.556, 3.169, 16.232], [8.912, 4.956, 17.783], [9.858, 2.894, 16.012], [3.834, 4.692, 18.276], [4.48, 2.674, 18.266], [7.413, 4.803, 19.289], [1.91, 6.577, 23.535], [4.354, 3.064, 23.58], [0.54, 3.076, 22.062], [2.217, 4.725, 19.525], [0.224, 1.102, 17.907], [9.923, 4.824, 21.767], [4.577, 10.052, 17.155], [1.947, 8.322, 21.573], [1.13, 10.068, 19.919], [6.133, 9.997, 19.977], [8.859, 8.345, 14.283], [7.195, 8.324, 21.568], [9.99, 6.583, 18.331], [9.921, 8.326, 21.761], [0.738, 6.612, 19.948], [1.95, 4.827, 21.58], [8.453, 8.325, 23.15], [3.202, 1.317, 23.158], [7.186, 1.212, 19.392], [0.386, 10.004, 15.339], [7.196, 4.832, 21.564], [1.817, 1.468, 19.368], [4.353, 10.067, 23.583], [6.004, 6.636, 19.913], [9.6, 10.075, 23.576], [8.45, 1.325, 23.147], [7.193, 1.325, 21.561], [1.93, 2.833, 17.562], [6.087, 8.276, 17.801], [9.922, 1.328, 21.763], [4.667, 1.318, 21.762], [3.333, 0.428, 15.832], [5.835, 3.055, 13.409], [4.672, 4.821, 21.77], [3.202, 8.316, 23.159], [5.957, 1.123, 17.76], [4.709, 6.63, 18.238], [8.45, 4.824, 23.15], [9.885, 9.836, 17.516], [5.784, 10.07, 22.05], [3.2, 2.962, 19.898], [6.283, 5.23, 17.755], [0.688, 8.286, 17.9], [1.946, 1.329, 21.573], [4.67, 8.318, 21.768], [5.984, 3.038, 19.744], [7.16, 6.576, 23.529], [1.906, 1.221, 13.693], [0.541, 6.575, 22.058], [5.789, 6.571, 22.056], [3.205, 4.818, 23.163], [10.171, 3.303, 17.869], [3.559, 8.616, 18.164], [3.222, 6.581, 19.662], [8.432, 2.814, 18.972], [6.806, 4.112, 15.533], [3.798, 2.288, 14.169], [2.584, 9.905, 14.023], [7.931, 7.012, 12.392], [1.71, 5.181, 11.809], [8.518, 6.576, 19.714], [1.133, 1.782, 15.618], [7.278, 8.242, 15.875], [3.916, 6.441, 16.311], [8.505, 10.193, 15.969], [4.654, 7.139, 14.54], [0.985, 5.16, 17.806], [6.643, 6.55, 14.664], [2.764, 4.601, 16.361], [0.636, 3.193, 19.882], [8.517, 10.145, 18.998], [3.527, 0.839, 18.514], [9.264, 0.243, 13.28], [8.687, 7.985, 17.556]]}, "structure_after_r2SCAN": {"cell_angstrom": [10.5, 10.5, 29.0], "elements": "Si O O Si O O O O O O O O O O Si O O O O Si O Si O Si O O O Si O O Si O Si Si O O O O O Si O O Si Si Si Si Si O O O O O O Si Si O O O Si Si Si Si O O O O O O Si Si O O O O Hf O O Hf Hf O O Hf O O O O O Hf Hf O O Hf Hf O O Hf O O O O O Hf O O O Hf Hf Hf O O Hf O O O Hf O O O O O O O O Hf O Hf Hf Hf Hf O O O O O O O O Hf Hf Hf Hf O O O Sr Lu Lu Sr O O Lu Lu O O Lu O O Lu O O O O O", "tags": "1001111100110100100000001010110110011001000101000001100100111100111110012212212222211111122211212111212122211212122211221122112121112212122211111111111111111111111", "positions_angstrom": [[5.587, 5.711, 10.017], [6.033, 1.217, 6.451], [3.886, 8.082, 8.767], [5.433, 3.119, 11.551], [6.728, 10.513, 12.423], [10.55, 7.179, 11.739], [0.082, 0.625, 9.344], [6.15, 4.306, 10.73], [4.447, 2.524, 8.178], [1.002, 2.716, 5.414], [1.789, 3.602, 14.116], [8.122, 2.252, 11.684], [8.086, 0.843, 8.137], [1.612, 7.865, 9.955], [3.244, 1.565, 8.707], [6.092, 9.52, 7.983], [6.524, 6.907, 10.392], [9.304, 9.105, 8.186], [6.905, 5.936, 6.18], [1.547, 9.244, 6.018], [5.449, 5.414, 8.43], [9.769, 4.477, 8.647], [0.288, 3.91, 7.547], [2.596, 6.413, 6.141], [4.671, 9.3, 14.875], [10.462, 9.365, 5.739], [8.475, 10.278, 10.541], [6.982, 0.121, 7.153], [3.754, 5.379, 13.322], [3.78, 3.449, 11.573], [2.14, 1.703, 6.029], [9.592, 4.619, 11.834], [3.322, 5.006, 11.817], [4.805, 9.402, 8.954], [7.857, 9.764, 6.085], [9.055, 3.363, 9.552], [2.406, 8.127, 12.611], [8.753, 5.523, 7.957], [1.642, 5.239, 5.543], [9.313, 9.948, 14.333], [5.622, 3.816, 6.278], [9.032, 7.354, 6.122], [8.516, 5.862, 6.393], [8.131, 0.631, 11.893], [4.952, 2.414, 6.627], [1.007, 0.954, 10.68], [9.152, 8.893, 6.551], [4.192, 6.049, 6.122], [2.104, 0.169, 5.477], [2.278, 7.878, 5.436], [9.487, 4.816, 5.532], [2.456, 1.502, 10.154], [0.988, 9.929, 11.431], [5.515, 5.344, 6.794], [2.284, 7.912, 8.518], [5.172, 9.576, 10.531], [2.138, 6.531, 7.696], [2.01, 1.713, 7.665], [9.138, 10.483, 9.048], [1.294, 8.31, 11.453], [0.289, 5.607, 11.223], [9.368, 3.121, 11.127], [3.814, 0.082, 8.545], [1.738, 9.137, 7.622], [0.128, 5.441, 9.644], [0.192, 2.229, 11.304], [4.075, 5.887, 10.686], [5.525, 1.672, 10.795], [5.3, 0.271, 11.616], [0.465, 4.179, 5.957], [3.65, 2.209, 5.68], [4.112, 0.381, 12.651], [6.528, 10.37, 22.794], [1.28, 3.358, 22.811], [6.772, 8.595, 18.746], [1.28, 10.363, 22.799], [3.723, 6.855, 22.86], [1.487, 8.496, 18.766], [5.152, 3.359, 21.32], [8.967, 3.362, 22.857], [6.527, 3.366, 22.787], [-0.093, 10.364, 21.328], [8.969, 6.866, 22.851], [4.135, 3.524, 15.624], [8.315, 5.232, 17.032], [9.423, 3.217, 15.265], [3.276, 5.002, 17.568], [3.892, 2.959, 17.578], [6.834, 5.075, 18.598], [1.28, 6.866, 22.81], [3.723, 3.353, 22.855], [-0.091, 3.365, 21.336], [1.638, 5.014, 18.793], [-0.325, 1.5, 17.247], [9.292, 5.113, 21.042], [4.171, 10.322, 16.714], [1.316, 8.611, 20.848], [0.408, 10.325, 19.088], [5.498, 10.285, 19.214], [8.715, 8.501, 14.002], [6.564, 8.613, 20.843], [9.409, 6.824, 17.638], [9.291, 8.615, 21.036], [0.153, 6.844, 19.244], [1.319, 5.116, 20.855], [7.822, 8.614, 22.425], [2.572, 1.606, 22.433], [6.641, 1.53, 18.721], [0.289, 10.14, 14.98], [6.566, 5.121, 20.838], [1.274, 1.784, 18.663], [3.723, 10.356, 22.858], [5.422, 6.956, 19.219], [8.969, 10.364, 22.85], [7.819, 1.614, 22.422], [6.563, 1.614, 20.836], [1.539, 3.076, 16.87], [5.568, 8.592, 17.123], [9.291, 1.617, 21.038], [4.036, 1.607, 21.036], [3.047, 0.848, 15.386], [5.715, 3.006, 13.124], [4.041, 5.11, 21.045], [2.572, 8.605, 22.433], [5.456, 1.459, 17.09], [4.136, 6.924, 17.552], [7.819, 5.113, 22.425], [9.489, 10.129, 17.229], [5.153, 10.359, 21.325], [2.626, 3.283, 19.23], [5.726, 5.574, 17.09], [0.182, 8.449, 17.226], [1.316, 1.618, 20.848], [4.04, 8.607, 21.042], [5.401, 3.343, 19.063], [6.529, 6.865, 22.804], [1.71, 1.291, 13.138], [-0.09, 6.864, 21.333], [5.158, 6.86, 21.33], [2.575, 5.107, 22.438], [9.624, 3.608, 17.126], [3.032, 8.889, 17.572], [2.646, 6.842, 18.99], [7.854, 3.116, 18.24], [6.396, 4.497, 14.966], [3.552, 2.425, 13.754], [2.414, 10.056, 13.795], [7.948, 7.176, 12.137], [1.733, 5.153, 11.663], [7.954, 6.799, 19.049], [0.681, 2.032, 14.93], [6.806, 8.678, 15.266], [3.388, 6.844, 15.637], [8.308, 10.483, 15.532], [4.226, 7.394, 13.825], [0.424, 5.405, 17.066], [6.307, 6.974, 14.071], [2.374, 4.908, 15.55], [0.057, 3.496, 19.15], [7.989, 10.452, 18.538], [3.022, 1.077, 17.996], [9.248, 0.406, 13.028], [8.141, 8.344, 17.05]]}, "run_times": ["melt and quench of 2 cells with the learned potential PET-MAD, 64 runs (163 atoms): 2,035 to 5,457 s each on 4 vCPUs (AMD EPYC, Intel Xeon).", "r²SCAN relaxation, 127 runs (163 atoms): 138 to 1,285 s each on 16 vCPUs (AMD EPYC, Intel Xeon).", "HSE06 single point, 4 runs (163 atoms): 678 to 1,212 s each on 16 vCPUs (Intel Xeon)."]}